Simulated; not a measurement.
{"formula": "Ba2SrMg9", "space_group": "R-3m", "property": "plasma frequency and Fermi velocity", "method": {"name": "r²SCAN", "program": "The DFT code and BoltzTraP2 26.3.1", "known_error": "In our tests on 28 metals, its plasma frequencies missed the measured ones by 13% in the median and were mostly too high, most of all in the magnets Fe and FeSn, at 1.7 and 2.6 times the measured."}, "notes": ["BoltzTraP2 interpolated the bands from 1175 irreducible k-points. The sums over the Fermi surface are at 300 K, without spin–orbit coupling. The plasma frequency is Drude's, unscreened. All electrons are taken to have one mean free path λ, which isn't calculated. Correlations that make electrons heavier are left out."], "structure": {"cell": {"a": 6.441, "c": 31.111}, "sites": [["Ba", "6c", 0, 0, 0.1435], ["Sr", "3a", 0, 0, 0], ["Mg", "3b", 0, 0, 0.5], ["Mg", "6c", 0, 0, 0.3337], ["Mg", "18h", 0.1669, 0.8331, 0.2532]], "relaxed_in": "r²SCAN", "starting_structure": "a calculated one from the Alexandria database"}, "values": {"plasma_frequency_eV": 3.36, "rms_fermi_velocity_1e5_m_per_s": 4.13, "resistivity_times_mean_free_path_1e-16_ohm_m2": 19.9, "lowest_plasma_frequency_eV": 3.1, "highest_plasma_frequency_eV": 3.48, "resistivity_times_mean_free_path_along_best_axis_1e-16_ohm_m2": 19.2, "resistivity_times_mean_free_path_along_worst_axis_1e-16_ohm_m2": 21.6}, "ground_state": {"method": "r²SCAN", "program": "dft", "energy_above_hull_meV_per_atom": 31, "magnetic_order": "none"}, "notes_on_the_results": {"notes": ["The plasma frequency is 3.48 eV in the ab plane and 3.10 along c, with a root mean square of 3.36. On their own k-mesh, these sums have 0.79 states per eV and atom at the Fermi level.", "The resistivity times λ is 19.2 × 10⁻¹⁶ Ω m² in the ab plane and 21.6 along c, with a harmonic mean of 19.9."]}, "run_times": {"this_property": ["r²SCAN single point with band energies (12 atoms, 108 k-points, bands at 28 k-points): 16 s on 4 vCPUs (AMD EPYC).", "r²SCAN single point with band energies, 8 runs (12 atoms, 108 k-points): from 9 s (bands at 80 k-points) to 41 s (bands at 1,175 k-points) on 16 vCPUs (AMD EPYC), summing to 2.6 min.", "BoltzTraP2, band interpolation and Boltzmann transport, 5 runs (12 atoms, 8 bands): from 3 s (28 irreducible k-points) to 10 s (1,175 irreducible k-points) on 4 vCPUs (Intel Xeon), summing to 26 s.", "Together these used 44 vCPU-minutes."]}}